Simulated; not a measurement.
{"formula": "GdCmZr2O7", "space_group": "Imma", "property": "electric field gradients and quadrupole couplings", "method": {"name": "r²SCAN", "program": "dft", "known_error": "In our tests on 74 crystals, none a known magnet or with a U, 83 quadrupole couplings lay typically 10% from the measured ones, but small ones can be far off, and in four salts with nearly degenerate d orbitals Fe's Mössbauer splittings were mostly 1.6 to 3 times too large."}, "notes": ["The gradients are for atoms at rest. Vzz is the tensor's principal value of largest size. A coupling is the size of eQVzz/h, for the isotope's tabulated quadrupole moment Q (Stone, IAEA, INDC(NDS)-0833, 2021). A site's number counts its element's sites in the structure's order.", "Spin–orbit coupling is left out, which can move the gradients at and beside Gd and Cm. In our tests it moved some heavy elements' by next to nothing, and Bi's in Bi₂Se₃ by over half.", "The gradient at Gd is less sure than the known error says: in our tests on three metals, Gd's was 0.4 to 1.6 times the measured one.", "The gradients are those of the magnetic state, whose order, uneven filling of the orbitals or slight distortion can give a site a gradient or an asymmetry that the structure's symmetry forbids. Where it makes a site's atoms differ, the largest is given. An NQR line leaves out the hyperfine field of that order, which would split it.", "The remaining notes are on the crystal's structure and ground state.", "Nearly all the compounds of Cm from which the hull is built are copies of like elements' compounds, so a missing competing phase is likelier than usual.", "The gap in r²SCAN is typically 20 to 30% too narrow, by our tests.", "With spin–orbit coupling a gap in r²SCAN is usually too narrow, so it needn't be nearer the real one than the gap without.", "r²SCAN can choose the wrong magnetic order, or give one to a crystal that really has none."], "caution": "Some of these results are doubtful; see the notes after them.", "values": {"sites": {"Gd": {"Vzz_1e21_V_per_m2": -22.4, "asymmetry": 0.05, "isotope": "155Gd", "quadrupole_coupling_size_MHz": 687, "highest_NQR_line_MHz": 344}, "Cm": {"Vzz_1e21_V_per_m2": null}, "Zr1": {"Vzz_1e21_V_per_m2": 14.6, "asymmetry": 0.06, "isotope": "91Zr", "quadrupole_coupling_size_MHz": 62.0, "highest_NQR_line_MHz": 18.6}, "Zr2": {"Vzz_1e21_V_per_m2": 14.6, "asymmetry": 0.07, "isotope": "91Zr", "quadrupole_coupling_size_MHz": 62.0, "highest_NQR_line_MHz": 18.6}, "O1": {"Vzz_1e21_V_per_m2": -0.2, "asymmetry": 0.84, "Vzz_axis": "along b", "isotope": "17O", "quadrupole_coupling_size_MHz": 0.125, "highest_NQR_line_MHz": 0.034}, "O2": {"Vzz_1e21_V_per_m2": 2.59, "asymmetry": 0.87, "Vzz_axis": "along c", "isotope": "17O", "quadrupole_coupling_size_MHz": 1.61, "highest_NQR_line_MHz": 0.434}, "O3": {"Vzz_1e21_V_per_m2": -2.66, "asymmetry": 0.89, "Vzz_axis": "along a", "isotope": "17O", "quadrupole_coupling_size_MHz": 1.65, "highest_NQR_line_MHz": 0.443}, "O4": {"Vzz_1e21_V_per_m2": 2.55, "asymmetry": 0.98, "isotope": "17O", "quadrupole_coupling_size_MHz": 1.58, "highest_NQR_line_MHz": 0.418}}}, "structure": {"cell": {"a": 7.51, "b": 7.514, "c": 10.627}, "sites": [["Gd", "4a", 0, 0, 0], ["Cm", "4c", 0.25, 0.25, 0.25], ["Zr", "4b", 0, 0, 0.5], ["Zr", "4d", 0.25, 0.25, 0.75], ["O", "4e", 0, 0.25, 0.1207], ["O", "4e", 0, 0.25, 0.4135], ["O", "4e", 0, 0.25, 0.8361], ["O", "16j", 0.2121, 0.0392, 0.6244]], "relaxed_in": "r²SCAN", "starting_structure": "a guess, made by putting other elements into another crystal's structure, with its cell estimated from like compounds, by learned potentials and a fit to DFT's volumes"}, "ground_state": {"method": "r²SCAN", "program": "dft", "energy_above_hull_meV_per_atom": 10, "magnetic_order": "antiferromagnetic"}, "notes_on_the_results": {"notes": ["In 10²¹ V/m², Vzz comes out as −38.0 (asymmetry 0.05) at Cm. That isn't given as a value, since the f shell may be partly filled, and this calculation can't be relied on for which of its orbitals are filled.", "By Löwdin's projections, O2's p orbital along the axis of Vzz holds 1.65 electrons, and the two across it 1.68 each on average; O3's p orbital along the axis of Vzz holds 1.68 electrons, and the two across it 1.67 each on average; O4's p orbital along the axis of Vzz holds 1.65 electrons, and the two across it 1.68 each on average. These counts move charge from anions to cations, so they compare only between sites with like neighbours, and to about 0.03 electron. In our tests an imbalance of under 0.2 electron followed the gradient poorly.", "Where the asymmetry is near 1, Vzz's sign and axis say little."]}, "run_times": {"this_property": ["r²SCAN single point with electric field gradients (22 atoms, 5×5×5 k-mesh, spin-polarised): 76 s on 16 vCPUs (Intel Xeon).", "r²SCAN single point (22 atoms, 5×5×5 k-mesh, spin-polarised): 94 s on 16 vCPUs (Intel Xeon).", "Together these used 45 vCPU-minutes."]}}